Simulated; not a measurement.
{"fragment": "CH3CNCH", "formula": "C3H4N", "face": "Ir(111)", "about": "Part of a network of reactions for the thermal atomic layer deposition of Ir on itself. The slab was cut from the crystal at rev-vdW-DF2's lattice (a = 3.859 Å), and is 11.1 Å thick, with its lowest 67% of atoms held. In rev-vdW-DF2's tests of this slab with Cl, CO and an adatom, a finer k-mesh than the energies' moved an energy of adsorption by up to 0.02 eV (1.0%), a wider cell (where the site was the same) by 0.05 eV (2.3%), and more held layers by 0.06 eV (2.9%), where the percentages are of those energies' mean size.", "method": "Plane-wave PAW DFT. rev-vdW-DF2 made the structures and vibrations, from starts that learned potentials proposed, and r²SCAN+rVV10, optB88-vdW and RPBE are single points on those structures. optB88-vdW is close kin to rev-vdW-DF2, so their agreement shows little, and RPBE has no dispersion, so it binds large fragments too weakly. A star marks what is adsorbed. Each fragment is alone in its cell on a clean face, where a film that grows is crowded and rough. Energies are electronic, with no zero-point energy unless they say so. The slab is Ir96, with its lowest 64 atoms held, in a cell of 1.03 nm² by 27.5 Å, with a dipole correction. Its k-mesh is 2×2 shifted for structures and 3×3 shifted for energies, which are extrapolated from a Gaussian smearing of 0.2 eV. Each energy had a search for lower electronic states. rev-vdW-DF2's also tested for a magnet, and the other methods have spin only where it found one. Free molecules and solids were relaxed in rev-vdW-DF2 too, in cells and meshes of their own, and each method has one cutoff for them and the slab. Atoms count as bonded within 1.22 times the sum of their covalent radii plus 0.1 Å, and hollows of different stacking aren't told apart. Wavenumbers are with the slab held still, so by the reduced mass the stretch of a bond to one of its atoms is too low, by up to about half where that atom is much the lighter.", "search": "The learned potential PET-MAD relaxed 112 starts, which were made by docking it at random sites. It then tried 64 changes to the lowest. Another learned potential relaxed 144 more starts. DFT relaxed 5 of the proposed structures.", "known_errors": ["Against 9 binding energies of H, O and small molecules on Ru, Rh and Ir, derived from measurements, the mean absolute error was 0.33 eV (29% of the mean size) in rev-vdW-DF2, 0.49 (43%) in r²SCAN+rVV10, 0.33 (29%) in optB88-vdW and 0.29 (25%) in RPBE. In rev-vdW-DF2, all of them were too strong. RPBE's error is mostly that of NH₃ and two alkanes, which it binds too weakly or not at all. In rev-vdW-DF2, 7 differences between them of over 0.2 eV (0.61 on average) were 25% off, and 100% had the right sign. So rev-vdW-DF2 missed our pass mark (0.2 eV and 25%, with differences under 50% off and 85% right in sign). Trends between faces are barely tested. No measured case had a halogen, a precursor or a large ligand, or was on Mo or a compound.", "A random 75 early fragments were searched again, about three times as hard and from another seed. In rev-vdW-DF2 that found a state over 0.1 eV lower (3% of a mean formation energy) in 6 of them, by at most 0.8 eV. The larger ones among them had had about 50 to 65 starts on PET-MAD, where later ones have 112."], "formation_energy_eV": {"reaction": "3 CH4(g) + NH3(g) → CH3CNCH* + 5.5 H2(g)", "rev-vdW-DF2": 3.08, "r²SCAN+rVV10": 3.41, "optB88-vdW": 3.06, "RPBE": 4.44, "range": "1.38 eV, 39% of their mean size (0.35 eV without RPBE)", "signs": "agree"}, "in_rev-vdW-DF2": {"bonded": "C to 2 Ir; C to 1 Ir", "bonds_to_the_slab_Å": {"C1–Ir(s)": [2.12, 2.13], "C4–Ir(s)": [2.02]}, "own_bonds_Å": {"C1–H2": 1.1, "C1–N3": 1.38, "N3–C4": 1.29, "C4–C5": 1.49, "C5–H6": 1.1, "C5–H7": 1.1, "C5–H8": 1.1}, "bader_charge_e": -0.21, "bader_charges_e": {"C1": 0.2, "H2": 0.06, "N3": -1.11, "C4": 0.51, "C5": 0.03, "H6": 0.03, "H7": 0.03, "H8": 0.04}, "work_function_eV": {"clean": 5.75, "with_it": 5.45}, "d_band_centre_of_the_bonded_atoms_when_clean_eV": -2.13, "largest_move_of_a_slab_atom_Å": 0.13, "wavenumbers_cm-1": "79 143 149 208 259 333 404 441 520 591 763 903 974 1059 1104 1219 1328 1383 1397 1461 2913 2952 2962 3023", "poses_and_their_eV_above_it_on_the_structures_mesh": [["C to 2 Ir; C to 1 Ir", 0.0], ["C to 1 Ir (×2)", 0.09], ["C to 2 Ir (×2); N to 2 Ir", 0.11], ["C to 1 Ir; C to 2 Ir", 0.19]], "structure_Å": "C1 0.00 0.00 1.74; H2 0.00 -0.95 2.30; N3 -0.01 1.09 2.59; C4 -0.01 2.30 2.13; C5 -0.02 3.46 3.07; H6 -0.91 4.09 2.89; H7 0.86 4.11 2.88; H8 -0.01 3.11 4.11; Ir(s) -1.36 0.04 0.11; Ir(s) 1.35 0.04 0.11; Ir(s) -0.02 2.49 0.12"}, "run_times": ["a search for a fragment's poses with the learned potential PET-MAD (104 atoms): 457 s on 16 vCPUs (AMD EPYC).", "relaxations with a learned potential, and not DFT (104 atoms): 20 s on one shared H100.", "rev-vdW-DF2 relaxation of a slab, 6 runs (96 to 104 atoms): 58 to 274 s each on 16 vCPUs (AMD EPYC).", "rev-vdW-DF2 single point on a slab, with a search for lower electronic states, 4 runs (96 to 104 atoms): 30 to 795 s each on 16 vCPUs (AMD EPYC, Intel Xeon).", "r²SCAN+rVV10 single point on a slab, with a search for lower electronic states, 2 runs (96 to 104 atoms): 206 to 431 s each on 16 vCPUs (AMD EPYC, Intel Xeon).", "optB88-vdW single point on a slab, with a search for lower electronic states, 2 runs (96 to 104 atoms): 52 to 119 s each on 16 vCPUs (AMD EPYC, Intel Xeon).", "RPBE single point on a slab, with a search for lower electronic states, 2 runs (96 to 104 atoms): 39 to 50 s each on 16 vCPUs (AMD EPYC).", "rev-vdW-DF2 force constants of an adsorbate by finite differences in the DFT code, 2 runs (104 atoms): 669 to 679 s each on 16 vCPUs (AMD EPYC)."]}